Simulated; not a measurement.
{"formula": "YMg2Ni9", "space_group": "R-3m", "property": "surface energy and work function", "of": {"face": "(0 1 -1 2)", "termination": "3 Ni, with Mg at 0.18 Å beneath it as cut"}, "method": {"name": "r²SCAN on a slab", "program": "dft", "known_error": "In our r²SCAN tests on four faces of Fe and Ni, work functions were 0.25 to 1.0 eV too low, and Fe's mean surface energy matched measurement; other magnets' are untested."}, "notes": ["The slab was started in the crystal's magnetic order, and no other was tried at the face.", "The surface stress is rough: in our test on one face of a metal, it went from 0.8 to 1.9 N/m with the mesh and the thickness.", "The moments are sizes, for each element's outermost atoms, however deep those lie. Each is within a sphere whose radius is about 0.4 of its atom's shortest bond, so a change in that bond at the face changes the value by that alone.", "The cut breaks 25.1 Ni–Ni (2.39 to 2.78 Å), 20.1 Mg–Ni (2.78 to 2.83 Å), 15.1 Y–Ni (2.78 to 3.11 Å) and 5.0 Mg–Mg (2.97 Å) bonds per nm², for the two new faces together.", "The slab is bare and stoichiometric. A learned potential (PET-OMat) chose its cut and starting positions, from which r²SCAN relaxed it. A reconstruction may have been missed, and no other thickness was tried."], "caution": "The crystal's structure or ground state is in some doubt; see the notes after the results.", "structure": {"cell": {"a": 4.809, "c": 23.393}, "sites": [["Y", "3a", 0, 0, 0], ["Mg", "6c", 0, 0, 0.144], ["Ni", "3b", 0, 0, 0.5], ["Ni", "6c", 0, 0, 0.3337], ["Ni", "18h", 0.1654, 0.8346, 0.2492]], "relaxed_in": "r²SCAN", "starting_structure": "a calculated one from the Materials Cloud three-dimensional crystals database, as copied in the data set Massive Atomic Diversity", "slab": {"atoms": 36, "thickness_A": 11.8, "surface_cell": {"a": 4.81, "b": 8.28, "gamma": 90.0}}}, "values": {"surface_energy_J_per_m2": 1.96, "work_function_eV": 4.35, "tensile_surface_stress_averaged_over_directions_N_per_m": 1.4, "outer_atoms_move_out_from_slab_middle_A": {"Ni": -0.08}, "moment_within_spheres_of_topmost_atoms_μB": {"Ni": 0.6}, "their_moment_within_spheres_in_the_crystal_μB": {"Ni": 0.44}}, "ground_state": {"method": "r²SCAN", "program": "dft", "energy_above_hull_meV_per_atom": 0, "magnetic_order": "ferromagnetic"}, "notes_on_the_results": {"notes": ["The remaining notes are on the crystal's structure and ground state.", "DFT often gives a metal weak moments that the real one lacks, so this one's may not be real."]}, "run_times": {"this_property": ["The learned potential PET-OMat, first guess at the structure, which DFT may not use (12 atoms): 13 s on 4 vCPUs (AMD EPYC).", "The learned potential PET-OMat, screening and relaxations of candidate slabs, 3 runs (at most 96 atoms): from 52 s (1 face) to 3.0 min (12 faces) on 16 vCPUs (AMD EPYC), summing to 6.0 min.", "r²SCAN relaxation in a fixed cell, 5 runs (spin-polarised, cell with vacuum): from 58 s (24 atoms, 64 k-points, 4 steps) to 5.5 min (72 atoms, 24 k-points, 5 steps) on 16 vCPUs, summing to 14 min.", "r²SCAN single point, 10 runs (spin-polarised): from 56 s (24 atoms, 144 k-points, cell with vacuum) to 11 min (72 atoms, 48 k-points, cell with vacuum) on 16 vCPUs (Intel Xeon), summing to 44 min.", "Together these used 17 vCPU-hours.", "These runs were for 5 cuts of its faces together."]}}